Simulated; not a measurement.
{"formula": "InSbSe", "space_group": "Cm", "property": "point defect", "of": {"defect": "F on Se's site", "site": ["Se", "2a", 0.8943, 0, 0.2162]}, "method": {"name": "r²SCAN+rVV10 supercell at one k-point, searched from several starting structures in PBEsol, corrected for its size, and set against HSE06's band edges", "program": "VASP 6.6.1, with our DFT code for the band edges and the permittivity, and pydefect 0.10.1 for the correction"}, "notes": ["Charges from +1 to −1 were calculated, in a supercell of 48 atoms whose images lie 10.6 Å apart. There, at one mean-value k-point, away from Γ, VASP relaxed eleven defect structures with PBEsol, and then, with r²SCAN+rVV10, the best at each charge that the defect held. A relaxation stops, often at its first step in the second functional, once it is predicted to gain under 4 meV more in the first or 8 meV in the second, and that gain is counted. One that runs out of steps may have up to 50 meV left. The size correction (after Kumagai and Oba) uses a static permittivity of 8.2 to 11.4 by axis. Of two sites it is on the one that is lowest at a charge of +1, by 0.07 eV in PBEsol. Its other charges were started only there, and on another site its levels may differ.", "F₂ is taken as no richer than at 1000 K and 1 bar, and all else is at 0 K.", "Only the nearest neighbours are listed, so longer bonds may be left out.", "The remaining notes are on the crystal's structure and ground state.", "The gap in r²SCAN+rVV10 is typically 20 to 30% too narrow, by our tests."], "values": {"host_band_gap_eV": 1.51, "stable_charges": [1, -1], "further_charges_may_be_stable": true, "transition_levels": [{"charges": "+1/-1", "above_valence_band_eV": 1.03, "below_conduction_band_eV": 0.48}], "formation_energy_with_fermi_level_at_valence_band_top_eV": {"+1": 0.46, "0": 1.56, "-1": 2.52}, "formation_energy_with_fermi_level_in_mid_gap_eV": 1.21, "growth_for_these_energies": {"favours_the_defect": "most", "chemical_potentials_from_elements_at_0_K_eV": {"F": -3.64, "Se": -0.91}, "in_equilibrium_with": ["the phases into which the crystal would decompose, in its place", "elemental Sb", "solid InSe from the Materials Project", "solid InF₃ from the Materials Project", "solid InSb from the Materials Project"]}, "capture_of_a_carrier": {"charge_before": -1, "captures": "hole", "zero_phonon_line_eV": 0.96, "relaxation_energy_eV": 0.32, "mean_phonon_energy_meV": 16, "huang_rhys_factor": 20.0, "classical_barrier_to_nonradiative_capture_eV": 0.31, "emission_peak_if_radiative_eV": 0.64, "emission_width_at_300_K_eV": 0.31}}, "structure": {"cell": {"a": 15.952, "b": 4.063, "c": 6.801, "beta": 114.14}, "sites": [["In", "2a", 0, 0, 0], ["In", "2a", 0.4903, 0, 0.4518], ["Sb", "2a", 0.1882, 0, 0.2714], ["Sb", "2a", 0.6816, 0, 0.5589], ["Se", "2a", 0.4206, 0, 0.7426], ["Se", "2a", 0.8943, 0, 0.2162]], "relaxed_in": "r²SCAN+rVV10", "starting_structure": "a calculated one from the Alexandria database"}, "ground_state": {"method": "r²SCAN+rVV10", "program": "our DFT code", "energy_above_hull_meV_per_atom": 29, "magnetic_order": "none"}, "notes_on_the_results": {"notes": ["Aligned by the mean electrostatic potential, HSE06's valence-band top lies 0.16 eV below r²SCAN+rVV10's, and its conduction-band bottom 0.15 eV above r²SCAN+rVV10's, whose gap is 1.20 eV with the supercell's settings. These values leave out spin–orbit coupling, which narrows the ground state's gap by 0.05 eV. Unless it is said below, a deep level stays put while those edges move, so its depth changes by that edge's shift.", "The level (+1/−1) takes more than one electron at once, but there the charge 0 lies 0.07 eV higher, so near that a negative U isn't shown.", "At a charge of +1, it has 3 In at 2.32 to 2.38 Å, where Se had 3 In at 2.65 Å, and lies 1.0 Å off the site. At a charge of −1, it has 2 In at 2.13 to 2.28 Å, where Se had 3 In at 2.65 Å (of which 1 In is now 3.30 Å away), and lies 1.0 Å off the site.", "These energies put the crystal 29 meV per atom above its competing phases of other formulas, which is within the functional's error, so it is taken as level with them, which narrows the chemical potentials' range or fixes them.", "At a charge of −1 the defect can capture a hole from the valence-band top, which frees 0.96 eV. The atoms then move, by 7.5 amu^½ Å in mass-weighted distance, and give 0.32 eV to phonons, so the emission peaks at 0.64 eV. Of that relaxation, 0.05 eV is the correction for the cell's size, mostly for the ions' polarisation beyond it. The motion and its forces are only those within the cell. By the forces that set off that motion, the phonons' mean energy is 16 meV, and so the Huang–Rhys factor is 20. That makes the band 0.17 eV wide at half its height in the cold, and 0.31 eV at 300 K. The two states' parabolas cross 0.31 eV up, which is the classical barrier to capture without light. Any error in HSE06's gap passes into these energies. This capture is at the level (0/−1), 0.96 eV above the valence-band top and 0.55 eV below the conduction-band bottom. That isn't among the levels above, since the state at a charge of 0 misses being stable by 0.07 eV where it comes nearest. In that state, with one unpaired electron and 45% of the atoms' spin on one In and one Sb, it has 3 In at 2.19 to 2.62 Å, where Se had 3 In at 2.65 Å, and lies 0.7 Å off the site. Stiff modes rule the phonons' mean energy, so the Huang–Rhys factor is a lower bound. In our tests in GaN, this method's emission peaks were 0.15 to 0.9 eV too low."], "on_the_method": {"known_error": "Twenty donors' levels were 0.15 eV from measured ones on average, but the seven deeper than 0.1 eV were 0.4 off and the worst 1.4; formation energies were 0.5 eV off for Schottky and Frenkel pairs, nearly all in halides, and a like calculation of neutral oxygen vacancies was 0.8 eV off."}}, "run_times": {"this_property": ["Our DFT code, r²SCAN single point, 2 runs (6 atoms): 10 s (48 k-points) and 21 s (192 k-points) on 4 vCPUs (AMD EPYC).", "Our DFT code, r²SCAN single point with band energies, 3 runs (6 atoms, 48 k-points): from 8 s (bands at 17 k-points) to 13 s (bands at 91 k-points) on 4 vCPUs (AMD EPYC), summing to 30 s.", "Our DFT code, HSE06 single point with band energies (6 atoms, 80 k-points, bands at 6 k-points): 2.9 min on 16 vCPUs (AMD EPYC).", "Our DFT code, r²SCAN single point with band energies (6 atoms, 135 k-points, bands at 4 k-points): 12 s on 4 vCPUs (AMD EPYC).", "Our DFT code, r²SCAN DFPT Γ-point phonons, permittivity and Born charges with their ground state (6 atoms, 80 k-points, 280-point k-mesh for the density and further k-points of its own for the field's response): 49 s on 16 vCPUs (AMD EPYC).", "pydefect, finite-size charge corrections, 11 runs: 2 s each on 4 vCPUs, summing to 22 s.", "Its runs, timed or not, include those on the perfect crystal, and any on an element, but not those behind its hull of competing phases."]}}